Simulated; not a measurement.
{"formula": "TaNiSe3", "space_group": "Ama2", "property": "Bader charges", "method": {"name": "r²SCAN+rVV10, with Bader's analysis of the density", "program": "our DFT code", "known_error": "In our tests on over 100 crystals, our DFT code's and VASP's mean charges of an element differed by 0.01 e in the median, and by about 0.3 e at most, in perchlorates, where our DFT code's match a calculation with all the electrons."}, "notes": ["Sites are numbered by element in the order of the structure's list, and are given only where an element's atoms differ by 0.05 e or more.", "A Bader charge is not an oxidation state: in a salt it's usually smaller, and in an alloy it also counts how the atoms share the space.", "Our own script averages the atoms' charges, and gives any maximum of the density on a bond between two like atoms of a non-metal or metalloid to those atoms.", "Electrons between the atoms, as in an electride, count as an atom's unless the density has a maximum there.", "The values leave out spin–orbit coupling."], "structure": {"cell": {"a": 3.49, "b": 21.602, "c": 5.964}, "sites": [["Ni", "4b", 0.25, 0.1319, 0], ["Ta", "4b", 0.25, 0.3359, 0.1672], ["Se", "4b", 0.25, 0.122, 0.3912], ["Se", "4b", 0.25, 0.2327, 0.8649], ["Se", "4b", 0.25, 0.4312, 0.3978]], "relaxed_in": "r²SCAN+rVV10", "starting_structure": "a calculated one from the Alexandria database"}, "values": {"mean_charges_e": {"Ni": 0.23, "Ta": 1.77, "Se": -0.66}, "charges_of_unlike_sites_e": {"Se1": -0.76, "Se2": -0.79, "Se3": -0.44}, "mean_basin_volumes_Å3": {"Ni": 12.8, "Ta": 13.2, "Se": 27.4}}, "ground_state": {"method": "r²SCAN+rVV10", "program": "our DFT code", "energy_above_hull_meV_per_atom": 102, "magnetic_order": "none"}, "notes_on_the_results": {"notes": ["The basins leave out 4% of the cell, where the density is under 0.001 electrons per bohr³."]}, "run_times": {"this_property": ["Our DFT code, r²SCAN+rVV10 single point with Bader charges (10 atoms, 378 k-points): 19 s on 16 vCPUs (AMD EPYC)."]}}